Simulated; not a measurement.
{"formula": "Ti2Zn2Ga", "space_group": "Cmmm", "property": "relaxed structure and formation energy", "method": {"name": "r²SCAN", "program": "dft", "known_error": "On alloys and other crystals with few anions or none in our tests, it missed measured formation enthalpies by 0.05 eV per atom and volumes by 1.5% on average. Its competing phases and elements may have used any of our builds. Put on one zero, their energies agreed within 0.13 meV per atom in nine of ten, but about one magnetic run in fifty ended in another state."}, "notes": ["A learned potential took the relaxation's first steps, and DFT finished it. No distortion of lower symmetry was looked for, except any that an order of spins or orbitals brings, so the crystal may be unstable against one.", "The hull is built from a list of measured and predicted phases of these elements, in the same method. Most of those were relaxed by a learned potential and then loosely by DFT, which in a few left the potential's cell as it was.", "In our tests the cohesive energies of 22 transition metals missed by 0.4 eV per atom on average, and a compound carries its elements' errors in proportion.", "The states at the Fermi level are averaged over about 0.1 eV.", "The formation energy is relative to ω-Ti (lower in r²SCAN than its usual form), hcp Zn and α-Ga.", "Our list of phases has no other structure of this formula, so none was compared."], "structure": {"cell": {"a": 2.772, "b": 20.281, "c": 2.762}, "sites": [["Ti", "4i", 0, 0.0969, 0], ["Zn", "4j", 0, 0.3041, 0.5], ["Ga", "2c", 0.5, 0, 0.5]], "relaxed_in": "r²SCAN", "before_relaxation": {"source": "a calculated one from the Alexandria database", "space_group": "Cmmm", "cell": {"a": 2.825, "b": 20.364, "c": 2.767}, "sites": [["Ti", "4i", 0, 0.0964, 0], ["Zn", "4j", 0, 0.3051, 0.5], ["Ga", "2c", 0.5, 0, 0.5]]}}, "values": {"formation_energy_eV_per_atom": -0.252, "energy_above_hull_meV_per_atom": 135, "cohesive_energy_eV_per_atom": 3.28, "band_gap_eV": 0.0, "states_at_fermi_level_per_eV_per_atom": 0.66, "unenhanced_sommerfeld_coefficient_mJ_per_K2_per_mol_of_atoms": 1.56, "density_g_per_cm3": 6.34, "volume_Å3_per_atom": 15.53, "magnetic_order": "none", "dimensions_of_bonding": 3, "is_polar": false, "nearest_neighbours_Å": {"Zn–Zn": 2.6, "Ga–Ga": 2.76, "Ti–Ti": 2.76}, "neighbours": {"Ti": "4 Ti (2 at 2.76 and 2 at 2.77 Å), 4 Ga at 2.77 Å and 4 Zn at 2.80 Å [cuboctahedron]", "Zn": "6 Zn (2 at 2.60, 2 at 2.76 and 2 at 2.77 Å) and 4 Ti at 2.80 Å", "Ga": "4 Ga (2 at 2.76 and 2 at 2.77 Å) and 8 Ti at 2.77 Å [cuboctahedron]"}, "shortest_distances_of_other_pairs_Å": {"Zn–Ga": 3.97}, "lowest_mixture_of_other_formulas": [{"formula": "TiZn2", "space_group": "P6_3/mmc", "share_of_atoms": 0.36, "formation_energy_eV_per_atom": -0.29, "structure_is_from": "the Materials Project"}, {"formula": "Ti5Ga3", "space_group": "I4/mcm", "share_of_atoms": 0.32, "formation_energy_eV_per_atom": -0.507, "structure_is_from": "the Materials Project"}, {"formula": "TiZn2Ga", "space_group": "P4/mmm", "share_of_atoms": 0.32, "formation_energy_eV_per_atom": -0.374, "structure_is_by_analogy": true}], "energy_above_that_mixture_meV_per_atom": 135}, "notes_on_the_results": {"notes": ["No lower state came from starting with parallel or opposed spins. The first, coarse run had moments, which died in the relaxation."]}, "run_times": {"relaxation_and_ground_state": ["The learned potential PET-MAD, first guess at the structure, which DFT may not use (5 atoms): 13 s on 4 vCPUs (AMD EPYC).", "r²SCAN single point, 13 runs: from 7 s (5 atoms, 392 k-points, light settings) to 25 s (5 atoms, 400 k-points, spin-polarised, light settings) on 4 vCPUs, summing to 3.1 min.", "r²SCAN single point, 2 runs (10 atoms, spin-polarised, light settings): 6 s (196 k-points) and 10 s (242 k-points) on 16 vCPUs (Intel Xeon).", "r²SCAN relaxation, 3 runs (5 atoms): from 7 s (1,200 k-points, 4 steps) to 14 s (484 k-points, spin-polarised, 5 steps) on 16 vCPUs (Intel Xeon), summing to 32 s.", "r²SCAN single point with band energies (5 atoms, 630 k-points, bands at 452 k-points): 20 s on 4 vCPUs (AMD EPYC).", "Together these used 28 vCPU-minutes."]}}